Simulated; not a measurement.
{"formula": "Ag3F", "space_group": "Pmm2", "property": "orbital make-up of the electronic states", "method": {"name": "r²SCAN, with Löwdin's projections of the states", "program": "our DFT code", "known_error": "In our tests on 61 crystals, our DFT code and VASP agreed within 0.05 eV on a centre and 1 point on a share nine times in ten, but another choice of orbitals often changes a share by 10 to 60% of itself, and typically moves a centre by 0.1 eV, or by 0.3 for an early metal's d and 0.7 for a metal's p."}, "notes": ["Our DFT code projects the states on free atoms' orbitals, made orthogonal by Löwdin's method, and our own script averages over energy, so counts and shares are approximate.", "A shell's centre is the mean energy of the middle 80% of its filled states, over all its element's atoms, and its marks are the means around their 10% and 90% points. Its count includes its share of the bonds, so a formally empty shell has one too.", "What a shell has below the lowest energy that is counted, as in the 2s bands of N, O and F, is left out, so its count can be short.", "Energies are from the Fermi level, and states are counted down to −12 eV. A shell may have gaps between its marks, so its centre is a mean and needn't be a level. Weight in a distant band can pull a mark far out, and the centre too.", "Densities of states are of both spins, and are converged to about 5%, except beside narrow peaks and in dips. Those at the Fermi level are averaged over about 0.1 eV, so beside a steep edge they take in its tail."], "caution": "Some of these results are doubtful; see the notes after them.", "structure": {"cell": {"a": 2.838, "b": 2.881, "c": 7.85}, "sites": [["Ag", "1a", 0, 0, 0], ["Ag", "1b", 0, 0.5, 0.3035], ["Ag", "1c", 0.5, 0, 0.5648], ["F", "1d", 0.5, 0.5, 0.8091]], "relaxed_in": "r²SCAN", "starting_structure": "a calculated one from the Alexandria database"}, "values": {"filled_shells": {"Ag 4d": {"electrons_per_atom": 9.9, "centre_eV": -4.11, "lower_mark_eV": -5.7, "upper_mark_eV": -2.7}, "F 2p": {"electrons_per_atom": 5.7, "centre_eV": -4.86, "lower_mark_eV": -6.4, "upper_mark_eV": -2.5}}, "states_at_the_fermi_level_per_eV_per_atom": 0.17, "mean_states_per_eV_per_atom_in_ranges_from_the_fermi_level": {"−1.5 to 0 eV": 0.16, "−0.3 to 0 eV": 0.17, "0 to 0.3 eV": 0.17, "0 to 1.5 eV": 0.16}, "shares_at_the_fermi_level_percent": {"Ag 4d": 16, "F 2p": 8, "the rest": 76}, "states_at_the_fermi_level_per_eV_per_atom_of_its_element": {"Ag 4d": 0.037, "F 2p": 0.051}}, "ground_state": {"method": "r²SCAN", "program": "our DFT code", "energy_above_hull_meV_per_atom": 87, "magnetic_order": "none"}, "notes_on_the_results": {"notes": ["Within 1.5 eV of the Fermi level the density of states, per eV and atom and averaged over about 0.1 eV, is highest (0.21) at +1.35 eV. Within 1.5 eV of the Fermi level it is lowest (0.14) at +0.90 eV.", "The rest of the states lies in shells that aren't named, such as most elements' outer s, or in no orbital, as between the atoms. At the Fermi level it is so large that the named shells are a poor description. Most metals' empty p shells aren't projected on, so their neighbours' counts and shares take in part of that weight."]}, "run_times": {"this_property": ["Our DFT code, r²SCAN single point with density of states (4 atoms, 720 k-points, 4,761-point k-mesh for the density of states): 87 s on 4 vCPUs (Intel Xeon)."]}}